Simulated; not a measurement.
{"series": "Wet etching of Si(SiH₃)₃–H, with 6 further water molecules", "what_changes": "the etchant", "about": "These values are gathered from the members' own records, and the series may have further members that aren't given here. A pair of members is compared in the methods that have both. The methods disagree on it if two put it in opposite orders, each by more than any stated margin, and it's otherwise too close to tell if one is within that margin. Signs are counted likewise. A percentage is null where the mean size is within the margin. Agreement between methods doesn't show that they're right.", "quantities": [{"quantity": "the free-energy barrier at 25 °C, in kJ/mol, as the largest rise from the separate reactants, their complex or an intermediate", "methods_and_checks": ["Each cluster is a free molecule, whose name gives the bond that breaks after a dash, or as atoms 1 and 2 of its SMILES, and one step's rate isn't a film's etch rate. The functionals' values are def2-TZVPD single points by PySCF 2.15.1, in SMD water unless another continuum is named, on B3LYP-D4's structures, which a learned potential proposed, and with B3LYP-D4's vibrations. Any CCSD(T) is Psi4 1.11's DLPNO, with MP2's correction to the basis limit and ωB97M-V's solvation. The separate reactants are the cluster alone, and the etchant with its waters, each at 1 mol/L but for water, which is pure. Every method's barrier is along the path whose top is the lowest found by ωB97M-V, though it may start from a minimum beside that path, and every method's highest free energy is on that same path, which needn't be the lowest by the other methods. These calculations missed their check against measurements. ωB97M-V's barriers are 13 kJ/mol (17%) off on average for molecules in water, and order 49 of 53 clearly different pairs rightly, but its differences are about as far off as the measured ones are large. Against films' etch rates it's 27 kJ/mol (30%) off for Si, Ge and their compounds, and 44 (54%) too low for metals' oxides. It orders only 24 of 35 clear pairs of films rightly, and wrongly makes nitride faster than silica in dilute HF, and Ge slower than Si in H₂O₂.", {"for": ["OH⁻"], "about": "Water's own path also runs in such a bath, so a barrier above water's doesn't mean that this etchant slows the step."}, {"for": ["H₂O₂, as an oxidant", "HO₂⁻, as an oxidant"], "about": "In our oxidations by peroxides, ωB97M-V is on average 14 kJ/mol (about 12% of the barrier) above CCSD(T) at 100 highest saddles whose O–O is over 1.7 Å, by up to 49, but on average level with it at 292 shorter ones. So a barrier with a long O–O is probably too high, and its choice between two mechanisms with unlike O–O lengths is unreliable."}, {"for": ["H₂O₂, as an oxidant", "HO₂⁻, as an oxidant"], "about": "The products' complex is the lowest oxidised form that was found, which may lie further steps beyond the last saddle."}], "members": [{"member": "water", "note": "Direct.", "ωB97M-V": 141.6, "PBE0-D3(BJ)": 134.0, "r²SCAN-D4": 127.9, "LC-ωPBE-D3(BJ)": 138.5, "ωB97M-V in C-PCM": 155.6}, {"member": "OH⁻", "note": "Associative.", "ωB97M-V": 85.8, "PBE0-D3(BJ)": 83.0, "r²SCAN-D4": 76.7, "LC-ωPBE-D3(BJ)": 95.8, "ωB97M-V in C-PCM": 79.1}, {"member": "HF", "note": "Associative.", "ωB97M-V": 94.9, "PBE0-D3(BJ)": 92.1, "r²SCAN-D4": 83.7, "LC-ωPBE-D3(BJ)": 100.2, "ωB97M-V in C-PCM": 107.9}, {"member": "F⁻", "note": "Associative.", "ωB97M-V": 136.4, "PBE0-D3(BJ)": 125.8, "r²SCAN-D4": 118.8, "LC-ωPBE-D3(BJ)": 140.6, "ωB97M-V in C-PCM": 126.2}, {"member": "HF₂⁻", "note": "Associative.", "ωB97M-V": 104.4, "PBE0-D3(BJ)": 101.1, "r²SCAN-D4": 94.6, "LC-ωPBE-D3(BJ)": 100.9, "ωB97M-V in C-PCM": 116.3}, {"member": "H₂O₂, as an oxidant", "note": "Oxidation in one step.", "ωB97M-V": 147.1, "PBE0-D3(BJ)": 131.4, "r²SCAN-D4": 103.3, "LC-ωPBE-D3(BJ)": 167.2, "ωB97M-V in C-PCM": 152.0}, {"member": "HO₂⁻, as an oxidant", "note": "Oxidation in one step.", "ωB97M-V": 114.3, "PBE0-D3(BJ)": 95.2, "r²SCAN-D4": 62.5, "LC-ωPBE-D3(BJ)": 144.5, "ωB97M-V in C-PCM": 101.5}], "agreement": {"margin": 4.0, "all methods": {"on_each_member's_sign": {"agree": 7, "disagree": 0}, "on_each_pair's_order": {"agree": 12, "disagree": 6, "too_close_to_tell": 3}}, "PBE0-D3(BJ) against ωB97M-V": {"on_each_member's_sign": {"agree": 7, "disagree": 0}, "on_each_pair's_order": {"agree": 18, "disagree": 1, "too_close_to_tell": 2}, "mean_difference": -8.84, "mean_absolute_difference_as_percent_of_the_mean_size": 7.5, "mean_absolute_difference_in_changes_between_members_as_percent_of_their_mean_size": 26.5}, "r²SCAN-D4 against ωB97M-V": {"on_each_member's_sign": {"agree": 7, "disagree": 0}, "on_each_pair's_order": {"agree": 16, "disagree": 5}, "mean_difference": -22.4, "mean_absolute_difference_as_percent_of_the_mean_size": 19.0, "mean_absolute_difference_in_changes_between_members_as_percent_of_their_mean_size": 65.5}, "LC-ωPBE-D3(BJ) against ωB97M-V": {"on_each_member's_sign": {"agree": 7, "disagree": 0}, "on_each_pair's_order": {"agree": 17, "disagree": 1, "too_close_to_tell": 3}, "mean_difference": 9.03, "mean_absolute_difference_as_percent_of_the_mean_size": 9.3, "mean_absolute_difference_in_changes_between_members_as_percent_of_their_mean_size": 49.6}, "ωB97M-V in C-PCM against ωB97M-V": {"on_each_member's_sign": {"agree": 7, "disagree": 0}, "on_each_pair's_order": {"agree": 18, "disagree": 2, "too_close_to_tell": 1}, "mean_difference": 2.01, "mean_absolute_difference_as_percent_of_the_mean_size": 8.9, "mean_absolute_difference_in_changes_between_members_as_percent_of_their_mean_size": 47.0}}}, {"quantity": "the path's highest free energy above the separate reactants at 25 °C, in kJ/mol", "methods_and_checks": ["Each cluster is a free molecule, whose name gives the bond that breaks after a dash, or as atoms 1 and 2 of its SMILES, and one step's rate isn't a film's etch rate. The functionals' values are def2-TZVPD single points by PySCF 2.15.1, in SMD water unless another continuum is named, on B3LYP-D4's structures, which a learned potential proposed, and with B3LYP-D4's vibrations. Any CCSD(T) is Psi4 1.11's DLPNO, with MP2's correction to the basis limit and ωB97M-V's solvation. The separate reactants are the cluster alone, and the etchant with its waters, each at 1 mol/L but for water, which is pure. Every method's barrier is along the path whose top is the lowest found by ωB97M-V, though it may start from a minimum beside that path, and every method's highest free energy is on that same path, which needn't be the lowest by the other methods. These calculations missed their check against measurements. ωB97M-V's barriers are 13 kJ/mol (17%) off on average for molecules in water, and order 49 of 53 clearly different pairs rightly, but its differences are about as far off as the measured ones are large. Against films' etch rates it's 27 kJ/mol (30%) off for Si, Ge and their compounds, and 44 (54%) too low for metals' oxides. It orders only 24 of 35 clear pairs of films rightly, and wrongly makes nitride faster than silica in dilute HF, and Ge slower than Si in H₂O₂.", {"for": ["OH⁻"], "about": "Water's own path also runs in such a bath, so a barrier above water's doesn't mean that this etchant slows the step."}, {"for": ["H₂O₂, as an oxidant", "HO₂⁻, as an oxidant"], "about": "In our oxidations by peroxides, ωB97M-V is on average 14 kJ/mol (about 12% of the barrier) above CCSD(T) at 100 highest saddles whose O–O is over 1.7 Å, by up to 49, but on average level with it at 292 shorter ones. So a barrier with a long O–O is probably too high, and its choice between two mechanisms with unlike O–O lengths is unreliable."}, {"for": ["H₂O₂, as an oxidant", "HO₂⁻, as an oxidant"], "about": "The products' complex is the lowest oxidised form that was found, which may lie further steps beyond the last saddle."}], "members": [{"member": "water", "ωB97M-V": 141.6, "PBE0-D3(BJ)": 134.0, "r²SCAN-D4": 127.9, "LC-ωPBE-D3(BJ)": 138.5, "ωB97M-V in C-PCM": 155.6}, {"member": "OH⁻", "ωB97M-V": 85.8, "PBE0-D3(BJ)": 83.0, "r²SCAN-D4": 76.7, "LC-ωPBE-D3(BJ)": 95.8, "ωB97M-V in C-PCM": 79.1}, {"member": "HF", "ωB97M-V": 94.9, "PBE0-D3(BJ)": 92.1, "r²SCAN-D4": 83.7, "LC-ωPBE-D3(BJ)": 100.2, "ωB97M-V in C-PCM": 107.9}, {"member": "F⁻", "ωB97M-V": 136.4, "PBE0-D3(BJ)": 125.8, "r²SCAN-D4": 118.8, "LC-ωPBE-D3(BJ)": 140.6, "ωB97M-V in C-PCM": 126.2}, {"member": "HF₂⁻", "ωB97M-V": 104.4, "PBE0-D3(BJ)": 101.1, "r²SCAN-D4": 94.6, "LC-ωPBE-D3(BJ)": 100.9, "ωB97M-V in C-PCM": 116.3}, {"member": "H₂O₂, as an oxidant", "ωB97M-V": 147.1, "PBE0-D3(BJ)": 131.4, "r²SCAN-D4": 103.3, "LC-ωPBE-D3(BJ)": 167.2, "ωB97M-V in C-PCM": 152.0}, {"member": "HO₂⁻, as an oxidant", "ωB97M-V": 114.3, "PBE0-D3(BJ)": 95.2, "r²SCAN-D4": 62.5, "LC-ωPBE-D3(BJ)": 144.5, "ωB97M-V in C-PCM": 101.5}], "agreement": {"margin": 4.0, "all methods": {"on_each_member's_sign": {"agree": 7, "disagree": 0}, "on_each_pair's_order": {"agree": 12, "disagree": 6, "too_close_to_tell": 3}}, "PBE0-D3(BJ) against ωB97M-V": {"on_each_member's_sign": {"agree": 7, "disagree": 0}, "on_each_pair's_order": {"agree": 18, "disagree": 1, "too_close_to_tell": 2}, "mean_difference": -8.84, "mean_absolute_difference_as_percent_of_the_mean_size": 7.5, "mean_absolute_difference_in_changes_between_members_as_percent_of_their_mean_size": 26.5}, "r²SCAN-D4 against ωB97M-V": {"on_each_member's_sign": {"agree": 7, "disagree": 0}, "on_each_pair's_order": {"agree": 16, "disagree": 5}, "mean_difference": -22.4, "mean_absolute_difference_as_percent_of_the_mean_size": 19.0, "mean_absolute_difference_in_changes_between_members_as_percent_of_their_mean_size": 65.5}, "LC-ωPBE-D3(BJ) against ωB97M-V": {"on_each_member's_sign": {"agree": 7, "disagree": 0}, "on_each_pair's_order": {"agree": 17, "disagree": 1, "too_close_to_tell": 3}, "mean_difference": 9.03, "mean_absolute_difference_as_percent_of_the_mean_size": 9.3, "mean_absolute_difference_in_changes_between_members_as_percent_of_their_mean_size": 49.6}, "ωB97M-V in C-PCM against ωB97M-V": {"on_each_member's_sign": {"agree": 7, "disagree": 0}, "on_each_pair's_order": {"agree": 18, "disagree": 2, "too_close_to_tell": 1}, "mean_difference": 2.01, "mean_absolute_difference_as_percent_of_the_mean_size": 8.9, "mean_absolute_difference_in_changes_between_members_as_percent_of_their_mean_size": 47.0}}}, {"quantity": "the free energy of the whole reaction with the neutral reagent, between separate molecules with no explicit water at 25 °C, in kJ/mol", "methods_and_checks": ["Each cluster is a free molecule, whose name gives the bond that breaks after a dash, or as atoms 1 and 2 of its SMILES, and one step's rate isn't a film's etch rate. The functionals' values are def2-TZVPD single points by PySCF 2.15.1, in SMD water unless another continuum is named, on B3LYP-D4's structures, which a learned potential proposed, and with B3LYP-D4's vibrations. Any CCSD(T) is Psi4 1.11's DLPNO, with MP2's correction to the basis limit and ωB97M-V's solvation. The separate reactants are the cluster alone, and the etchant with its waters, each at 1 mol/L but for water, which is pure.", "Against eight measured equilibria, ωB97M-V's net reactions are 28 kJ/mol (109%) too favourable for the four in which HF replaces a borate's OH, and 6 (47%) off on average for the rest.", {"for": ["HF"], "about": "Against the NBS tables (Wagman et al., J. Phys. Chem. Ref. Data 11, Suppl. 2, 1982), ωB97M-V in SMD hydrates a lone HF 14 kJ/mol (43%) too weakly, and a water 4 kJ/mol (16%) too strongly, which by itself makes the side with HF too high."}], "members": [{"member": "water", "ωB97M-V": -34.3, "PBE0-D3(BJ)": -27.4, "r²SCAN-D4": -38.5, "LC-ωPBE-D3(BJ)": -30.3, "CCSD(T)": -31.4, "ωB97M-V in C-PCM": -41.6}, {"member": "HF", "ωB97M-V": -65.8, "PBE0-D3(BJ)": -56.1, "r²SCAN-D4": -70.6, "LC-ωPBE-D3(BJ)": -60.0, "CCSD(T)": -62.2, "ωB97M-V in C-PCM": -70.2}, {"member": "H₂O₂, as an oxidant", "ωB97M-V": -391.8, "PBE0-D3(BJ)": -385.7, "r²SCAN-D4": -387.7, "LC-ωPBE-D3(BJ)": -392.3, "CCSD(T)": -401.8, "ωB97M-V in C-PCM": -389.2}], "agreement": {"margin": 4.0, "all methods": {"on_each_member's_sign": {"agree": 3, "disagree": 0}, "on_each_pair's_order": {"agree": 3, "disagree": 0}}, "PBE0-D3(BJ) against ωB97M-V": {"on_each_member's_sign": {"agree": 3, "disagree": 0}, "on_each_pair's_order": {"agree": 3, "disagree": 0}, "mean_difference": 7.57, "mean_absolute_difference_as_percent_of_the_mean_size": 4.6, "mean_absolute_difference_in_changes_between_members_as_percent_of_their_mean_size": 1.0}, "r²SCAN-D4 against ωB97M-V": {"on_each_member's_sign": {"agree": 3, "disagree": 0}, "on_each_pair's_order": {"agree": 3, "disagree": 0}, "mean_difference": -1.63, "mean_absolute_difference_as_percent_of_the_mean_size": 2.7, "mean_absolute_difference_in_changes_between_members_as_percent_of_their_mean_size": 2.5}, "LC-ωPBE-D3(BJ) against ωB97M-V": {"on_each_member's_sign": {"agree": 3, "disagree": 0}, "on_each_pair's_order": {"agree": 3, "disagree": 0}, "mean_difference": 3.1, "mean_absolute_difference_as_percent_of_the_mean_size": 2.1, "mean_absolute_difference_in_changes_between_members_as_percent_of_their_mean_size": 1.8}, "CCSD(T) against ωB97M-V": {"on_each_member's_sign": {"agree": 3, "disagree": 0}, "on_each_pair's_order": {"agree": 3, "disagree": 0}, "mean_difference": -1.17, "mean_absolute_difference_as_percent_of_the_mean_size": 3.4, "mean_absolute_difference_in_changes_between_members_as_percent_of_their_mean_size": 3.8}, "ωB97M-V in C-PCM against ωB97M-V": {"on_each_member's_sign": {"agree": 3, "disagree": 0}, "on_each_pair's_order": {"agree": 3, "disagree": 0}, "mean_difference": -3.03, "mean_absolute_difference_as_percent_of_the_mean_size": 2.9, "mean_absolute_difference_in_changes_between_members_as_percent_of_their_mean_size": 2.8}}}]}